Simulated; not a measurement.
{"material": "amorphous Pr₀.₆Ge₀.₄O₁.₇ on GaN", "family": "amorphous insulators on GaN and silicon carbide", "design": {"channel": "GaN", "host": "Pr", "guest": "Ge", "share": 0.4, "nitrogen": 0}, "what": "one periodic stack of amorphous Pr₀.₆Ge₀.₄O₁.₇ and GaN(0001), with two interfaces", "formula": "Ga120Pr24Ge16H18N120O77", "method": "Quenched from the melt with the learned potential PET-MAD, and partly relaxed in r²SCAN (our DFT code) with the channel's inner planes held. The barriers use this stack's line-up, HSE06 edges for the channel, and dielectric-dependent PBE0 edges for the vibrating glass. The channel is two mirrored halves, whose backs are capped with hydrogen and face each other across a gap.", "check_against_measurements": {"summary": "Barriers for holes were compared with 18 photoemission values from three groups, mostly of simple oxides on GaN. A change of insulator within one group's values was 0.63 eV off, against 1.03 eV for predicting no change, but among the metal oxides alone it was hardly better than predicting no change. Barriers for electrons failed the same check (1.6 eV off, no better than no change), and oxynitrides, the interface's own dipole and the other properties are unchecked.", "properties": {"barrier for holes": {"bar": "missed, with an error in a change of 0.63 eV, where 0.5 was allowed and predicting no change gives 1.03", "least_change_taken_as_resolved": "0.65 eV"}}, "failed": {"barrier for electrons": "an error in a change of 1.63 eV, against a bar of 0.50 and 1.60 for predicting no change"}}, "known_limit": "Against 12 measured cases on GaN and SiC, ten of this method's conduction edges were within about 0.8 eV, as often high as low. MgO's was about 3 eV too low, and that of an oxide of Al and Ti 1.5 eV too high. So a change in the barrier for electrons between insulators was no better than predicting none. Where our DFT code holds a lanthanide's 4f shell in the core, it uses pslibrary's PAW files with an added f projector. That projector was set by agreement with VASP, so a repeat in VASP isn't wholly independent.", "caveats": ["The learned potential treated Pr as La. DFT has Pr with its 4f shell in the core, so the edges leave out any 4f levels.", "By our own rule, a cell is partly crystallised if its cations' strongest Bragg peak is over half a perfect crystal's. Glassy ones have 0.15 to 0.4 of it, and some lie between.", "The hybrid's gaps of these glasses can miss those of real films by about 2 eV either way. Silica's is 9.9 eV against a measured 8.9 (Afanas'ev and Stesmans, 2000), and MgO's barriers on GaN are 2.3 eV for holes and 0.1 for electrons, against a measured 1.2 and 2.8 (Supardan and colleagues, 2019)."], "quench_ps": 13.8, "partly_crystallised": false, "strongest_bragg_peak_of_the_cations": 0.238, "barriers_ev": {"electrons": 1.914, "holes": 0.431}, "r2scan_gap_at_one_k_point_ev": 2.016, "largest_force_left_ev_angstrom": 0.047, "structure_from_learned_potential": {"lattice_angstrom": [[9.567, 5.524, 0.0], [-9.567, 5.524, 0.0], [0.0, 0.0, 48.07]], "sites_fractional": [["Ga", 0.9992, 0.4999, 0.5808], ["Ga", 0.1661, 0.8324, 0.5815], ["Ga", 0.9985, 0.9984, 0.5829], ["Ga", 0.168, 0.3356, 0.5819], ["Ga", 0.3326, 0.6679, 0.5852], ["Ga", 0.3376, 0.1678, 0.5822], ["Ga", 0.4993, 0.495, 0.5868], ["Ga", 0.6678, 0.8353, 0.5845], ["Ga", 0.5051, 0.0014, 0.5834], ["Ga", 0.668, 0.3327, 0.5856], ["Ga", 0.8311, 0.6665, 0.5814], ["Ga", 0.8346, 0.1678, 0.5802], ["N", 0.1675, 0.6664, 0.5694], ["N", 0.3362, 0.9989, 0.571], ["N", 0.1672, 0.166, 0.5702], ["N", 0.3362, 0.5021, 0.5713], ["N", 0.5011, 0.833, 0.5709], ["N", 0.5026, 0.334, 0.5705], ["N", 0.6628, 0.666, 0.5718], ["N", 0.8338, 0.9983, 0.5697], ["N", 0.6665, 0.1677, 0.5696], ["N", 0.831, 0.4991, 0.5697], ["N", 0.0, 0.8345, 0.5694], ["N", 0.0021, 0.3351, 0.5694], ["Ga", 0.1676, 0.6666, 0.5291], ["Ga", 0.3343, 0.0001, 0.5295], ["Ga", 0.1667, 0.1664, 0.5294], ["Ga", 0.3348, 0.5011, 0.5303], ["Ga", 0.5001, 0.833, 0.53], ["Ga", 0.5012, 0.3344, 0.53], ["Ga", 0.665, 0.6663, 0.5302], ["Ga", 0.8331, 0.9989, 0.5292], ["Ga", 0.6658, 0.1673, 0.5293], ["Ga", 0.8321, 0.4991, 0.5293], ["Ga", 0.0, 0.8337, 0.529], ["Ga", 0.0007, 0.3337, 0.5287], ["N", 0.0, 0.5, 0.5163], ["N", 0.1667, 0.8333, 0.5163], ["N", 0.0, 0.0, 0.5163], ["N", 0.1667, 0.3333, 0.5163], ["N", 0.3333, 0.6667, 0.5163], ["N", 0.3333, 0.1667, 0.5163], ["N", 0.5, 0.5, 0.5163], ["N", 0.6667, 0.8333, 0.5163], ["N", 0.5, 0.0, 0.5163], ["N", 0.6667, 0.3333, 0.5163], ["N", 0.8333, 0.6667, 0.5163], ["N", 0.8333, 0.1667, 0.5163], ["Ga", 0.0, 0.5, 0.4756], ["Ga", 0.1667, 0.8333, 0.4756], ["Ga", 0.0, 0.0, 0.4756], ["Ga", 0.1667, 0.3333, 0.4756], ["Ga", 0.3333, 0.6667, 0.4756], ["Ga", 0.3333, 0.1667, 0.4756], ["Ga", 0.5, 0.5, 0.4756], ["Ga", 0.6667, 0.8333, 0.4756], ["Ga", 0.5, 0.0, 0.4756], ["Ga", 0.6667, 0.3333, 0.4756], ["Ga", 0.8333, 0.6667, 0.4756], ["Ga", 0.8333, 0.1667, 0.4756], ["N", 0.1667, 0.6667, 0.4623], ["N", 0.3333, 1.0, 0.4623], ["N", 0.1667, 0.1667, 0.4623], ["N", 0.3333, 0.5, 0.4623], ["N", 0.5, 0.8333, 0.4623], ["N", 0.5, 0.3333, 0.4623], ["N", 0.6667, 0.6667, 0.4623], ["N", 0.8333, 1.0, 0.4623], ["N", 0.6667, 0.1667, 0.4623], ["N", 0.8333, 0.5, 0.4623], ["N", 0.0, 0.8333, 0.4623], ["N", 1.0, 0.3333, 0.4623], ["Ga", 0.1667, 0.6667, 0.4216], ["Ga", 0.3333, 1.0, 0.4216], ["Ga", 0.1667, 0.1667, 0.4216], ["Ga", 0.3333, 0.5, 0.4216], ["Ga", 0.5, 0.8333, 0.4216], ["Ga", 0.5, 0.3333, 0.4216], ["Ga", 0.6667, 0.6667, 0.4216], ["Ga", 0.8333, 1.0, 0.4216], ["Ga", 0.6667, 0.1667, 0.4216], ["Ga", 0.8333, 0.5, 0.4216], ["Ga", 0.0, 0.8333, 0.4216], ["Ga", 1.0, 0.3333, 0.4216], ["N", 0.0, 0.5, 0.4083], ["N", 0.1667, 0.8333, 0.4083], ["N", 0.0, 0.0, 0.4083], ["N", 0.1667, 0.3333, 0.4083], ["N", 0.3333, 0.6667, 0.4083], ["N", 0.3333, 0.1667, 0.4083], ["N", 0.5, 0.5, 0.4083], ["N", 0.6667, 0.8333, 0.4083], ["N", 0.5, 0.0, 0.4083], ["N", 0.6667, 0.3333, 0.4083], ["N", 0.8333, 0.6667, 0.4083], ["N", 0.8333, 0.1667, 0.4083], ["Ga", 0.0, 0.5, 0.3676], ["Ga", 0.1667, 0.8333, 0.3676], ["Ga", 0.0, 0.0, 0.3676], ["Ga", 0.1667, 0.3333, 0.3676], ["Ga", 0.3333, 0.6667, 0.3676], ["Ga", 0.3333, 0.1667, 0.3676], ["Ga", 0.5, 0.5, 0.3676], ["Ga", 0.6667, 0.8333, 0.3676], ["Ga", 0.5, 0.0, 0.3676], ["Ga", 0.6667, 0.3333, 0.3676], ["Ga", 0.8333, 0.6667, 0.3676], ["Ga", 0.8333, 0.1667, 0.3676], ["N", 0.1667, 0.6667, 0.3542], ["N", 0.3333, 1.0, 0.3542], ["N", 0.1667, 0.1667, 0.3542], ["N", 0.3333, 0.5, 0.3542], ["N", 0.5, 0.8333, 0.3542], ["N", 0.5, 0.3333, 0.3542], ["N", 0.6667, 0.6667, 0.3542], ["N", 0.8333, 1.0, 0.3542], ["N", 0.6667, 0.1667, 0.3542], ["N", 0.8333, 0.5, 0.3542], ["N", 0.0, 0.8333, 0.3542], ["N", 1.0, 0.3333, 0.3542], ["H", 0.3333, 1.0, 0.333], ["H", 0.1667, 0.1667, 0.333], ["H", 0.3333, 0.5, 0.333], ["H", 0.5, 0.8333, 0.333], ["H", 0.6667, 0.6667, 0.333], ["H", 0.6667, 0.1667, 0.333], ["H", 0.8333, 0.5, 0.333], ["H", 0.0, 0.8333, 0.333], ["H", 1.0, 0.3333, 0.333], ["Ga", 0.0055, 0.4974, 0.9969], ["Ga", 0.1587, 0.8249, 0.0006], ["Ga", 0.9988, 0.9951, 0.01], ["Ga", 0.1627, 0.3257, 0.9996], ["Ga", 0.3339, 0.673, 0.9992], ["Ga", 0.3312, 0.1558, 0.9976], ["Ga", 0.4933, 0.4929, 0.0014], ["Ga", 0.6644, 0.8251, 0.9998], ["Ga", 0.5064, 0.9996, 0.9996], ["Ga", 0.6684, 0.3324, 0.0001], ["Ga", 0.8263, 0.6631, 0.002], ["Ga", 0.837, 0.1654, 0.0015], ["N", 0.1643, 0.6626, 0.0136], ["N", 0.3339, 0.9924, 0.0122], ["N", 0.1691, 0.1618, 0.0139], ["N", 0.3281, 0.4984, 0.0125], ["N", 0.504, 0.8341, 0.0132], ["N", 0.4964, 0.3251, 0.0122], ["N", 0.6591, 0.6596, 0.0149], ["N", 0.8301, 0.9943, 0.0138], ["N", 0.6687, 0.1664, 0.0137], ["N", 0.8366, 0.4986, 0.0121], ["N", 0.9942, 0.8267, 0.0155], ["N", 0.0009, 0.3318, 0.0135], ["Ga", 0.1662, 0.6653, 0.0538], ["Ga", 0.3338, 0.9992, 0.0533], ["Ga", 0.1701, 0.1692, 0.055], ["Ga", 0.3326, 0.5007, 0.0535], ["Ga", 0.4999, 0.8333, 0.0539], ["Ga", 0.4998, 0.3321, 0.0536], ["Ga", 0.6655, 0.666, 0.0548], ["Ga", 0.8303, 0.9992, 0.0553], ["Ga", 0.6663, 0.1666, 0.0542], ["Ga", 0.8347, 0.4992, 0.0534], ["Ga", 0.9997, 0.8302, 0.056], ["Ga", 0.0007, 0.3345, 0.0539], ["N", 0.0, 0.5, 0.0673], ["N", 0.1667, 0.8333, 0.0673], ["N", 0.0, 0.0, 0.0673], ["N", 0.1667, 0.3333, 0.0673], ["N", 0.3333, 0.6667, 0.0673], ["N", 0.3333, 0.1667, 0.0673], ["N", 0.5, 0.5, 0.0673], ["N", 0.6667, 0.8333, 0.0673], ["N", 0.5, 0.0, 0.0673], ["N", 0.6667, 0.3333, 0.0673], ["N", 0.8333, 0.6667, 0.0673], ["N", 0.8333, 0.1667, 0.0673], ["Ga", 0.0, 0.5, 0.1081], ["Ga", 0.1667, 0.8333, 0.1081], ["Ga", 0.0, 0.0, 0.1081], ["Ga", 0.1667, 0.3333, 0.1081], ["Ga", 0.3333, 0.6667, 0.1081], ["Ga", 0.3333, 0.1667, 0.1081], ["Ga", 0.5, 0.5, 0.1081], ["Ga", 0.6667, 0.8333, 0.1081], ["Ga", 0.5, 0.0, 0.1081], ["Ga", 0.6667, 0.3333, 0.1081], ["Ga", 0.8333, 0.6667, 0.1081], ["Ga", 0.8333, 0.1667, 0.1081], ["N", 0.1667, 0.6667, 0.1214], ["N", 0.3333, 1.0, 0.1214], ["N", 0.1667, 0.1667, 0.1214], ["N", 0.3333, 0.5, 0.1214], ["N", 0.5, 0.8333, 0.1214], ["N", 0.5, 0.3333, 0.1214], ["N", 0.6667, 0.6667, 0.1214], ["N", 0.8333, 1.0, 0.1214], ["N", 0.6667, 0.1667, 0.1214], ["N", 0.8333, 0.5, 0.1214], ["N", 0.0, 0.8333, 0.1214], ["N", 1.0, 0.3333, 0.1214], ["Ga", 0.1667, 0.6667, 0.1621], ["Ga", 0.3333, 1.0, 0.1621], ["Ga", 0.1667, 0.1667, 0.1621], ["Ga", 0.3333, 0.5, 0.1621], ["Ga", 0.5, 0.8333, 0.1621], ["Ga", 0.5, 0.3333, 0.1621], ["Ga", 0.6667, 0.6667, 0.1621], ["Ga", 0.8333, 1.0, 0.1621], ["Ga", 0.6667, 0.1667, 0.1621], ["Ga", 0.8333, 0.5, 0.1621], ["Ga", 0.0, 0.8333, 0.1621], ["Ga", 1.0, 0.3333, 0.1621], ["N", 0.0, 0.5, 0.1754], ["N", 0.1667, 0.8333, 0.1754], ["N", 0.0, 0.0, 0.1754], ["N", 0.1667, 0.3333, 0.1754], ["N", 0.3333, 0.6667, 0.1754], ["N", 0.3333, 0.1667, 0.1754], ["N", 0.5, 0.5, 0.1754], ["N", 0.6667, 0.8333, 0.1754], ["N", 0.5, 0.0, 0.1754], ["N", 0.6667, 0.3333, 0.1754], ["N", 0.8333, 0.6667, 0.1754], ["N", 0.8333, 0.1667, 0.1754], ["Ga", 0.0, 0.5, 0.2161], ["Ga", 0.1667, 0.8333, 0.2161], ["Ga", 0.0, 0.0, 0.2161], ["Ga", 0.1667, 0.3333, 0.2161], ["Ga", 0.3333, 0.6667, 0.2161], ["Ga", 0.3333, 0.1667, 0.2161], ["Ga", 0.5, 0.5, 0.2161], ["Ga", 0.6667, 0.8333, 0.2161], ["Ga", 0.5, 0.0, 0.2161], ["Ga", 0.6667, 0.3333, 0.2161], ["Ga", 0.8333, 0.6667, 0.2161], ["Ga", 0.8333, 0.1667, 0.2161], ["N", 0.1667, 0.6667, 0.2294], ["N", 0.3333, 1.0, 0.2294], ["N", 0.1667, 0.1667, 0.2294], ["N", 0.3333, 0.5, 0.2294], ["N", 0.5, 0.8333, 0.2294], ["N", 0.5, 0.3333, 0.2294], ["N", 0.6667, 0.6667, 0.2294], ["N", 0.8333, 1.0, 0.2294], ["N", 0.6667, 0.1667, 0.2294], ["N", 0.8333, 0.5, 0.2294], ["N", 0.0, 0.8333, 0.2294], ["N", 1.0, 0.3333, 0.2294], ["H", 0.3333, 1.0, 0.2507], ["H", 0.1667, 0.1667, 0.2507], ["H", 0.3333, 0.5, 0.2507], ["H", 0.5, 0.8333, 0.2507], ["H", 0.6667, 0.6667, 0.2507], ["H", 0.6667, 0.1667, 0.2507], ["H", 0.8333, 0.5, 0.2507], ["H", 0.0, 0.8333, 0.2507], ["H", 1.0, 0.3333, 0.2507], ["O", 0.6756, 0.2226, 0.7594], ["O", 0.4518, 0.6889, 0.727], ["Pr", 0.3618, 0.5299, 0.6543], ["O", 0.1616, 0.5044, 0.677], ["Pr", 0.6205, 0.6108, 0.8762], ["O", 0.7438, 0.0805, 0.6687], ["O", 0.5609, 0.5796, 0.7855], ["Ge", 0.2743, 0.6122, 0.8726], ["O", 0.2091, 0.2135, 0.6657], ["O", 0.7821, 0.5013, 0.7711], ["Pr", 0.4669, 0.2936, 0.926], ["O", 0.0209, 0.9534, 0.6903], ["O", 0.3224, 0.975, 0.7472], ["O", 0.0003, 0.2101, 0.6982], ["Pr", 0.0843, 0.7792, 0.8653], ["O", 0.8052, 0.3739, 0.6848], ["O", 0.727, 0.8455, 0.7015], ["O", 0.9738, 0.4061, 0.7409], ["O", 0.2326, 0.2343, 0.9119], ["Ge", 0.9049, 0.0094, 0.7786], ["Ge", 0.9444, 0.4978, 0.7681], ["O", 0.8617, 0.9486, 0.9128], ["O", 0.7172, 0.2104, 0.8461], ["Pr", 0.3021, 0.8983, 0.935], ["Pr", 0.8305, 0.7139, 0.8059], ["O", 0.4341, 0.0769, 0.6856], ["Ge", 0.8568, 0.9525, 0.8753], ["O", 0.1543, 0.2957, 0.9623], ["O", 0.9729, 0.9049, 0.7682], ["Pr", 0.9603, 0.3299, 0.6561], ["O", 0.4903, 0.4896, 0.9626], ["O", 0.6775, 0.3197, 0.9606], ["O", 0.3132, 0.7307, 0.9005], ["O", 0.1481, 0.4428, 0.8879], ["Pr", 0.2041, 0.5751, 0.7232], ["O", 0.1009, 0.8693, 0.9115], ["O", 0.8316, 0.1533, 0.9634], ["Ge", 0.8459, 0.5484, 0.6888], ["O", 0.2908, 0.9614, 0.8438], ["O", 0.6449, 0.5287, 0.8336], ["Pr", 0.8189, 0.8149, 0.6618], ["O", 0.8528, 0.6823, 0.6201], ["O", 0.3188, 0.159, 0.6211], ["O", 0.7962, 0.6652, 0.9645], ["Pr", 0.2426, 0.501, 0.9377], ["O", 0.9065, 0.6333, 0.7195], ["Ge", 0.6363, 0.6353, 0.9462], ["O", 0.5455, 0.0239, 0.9598], ["O", 0.3247, 0.6756, 0.6229], ["Pr", 0.5379, 0.3187, 0.6576], ["O", 0.417, 0.4245, 0.6931], ["Pr", 0.8914, 0.3243, 0.8778], ["Pr", 0.3267, 0.8482, 0.6539], ["Ge", 0.6189, 0.3407, 0.7651], ["O", 0.0274, 0.5005, 0.9586], ["O", 0.0313, 0.7445, 0.8183], ["O", 0.4416, 0.0894, 0.9065], ["Pr", 0.9362, 0.6229, 0.9333], ["O", 0.2279, 0.1664, 0.7217], ["O", 0.2646, 0.8068, 0.7031], ["Ge", 0.1036, 0.1336, 0.6955], ["O", 0.6852, 0.5475, 0.9195], ["O", 0.1109, 0.8157, 0.9643], ["O", 0.0032, 0.1694, 0.7949], ["Pr", 0.178, 0.4072, 0.7901], ["O", 0.1451, 0.8087, 0.6204], ["O", 0.6936, 0.8716, 0.6237], ["O", 0.4822, 0.7761, 0.6706], ["O", 0.0132, 0.0119, 0.6226], ["Ge", 0.5071, 0.4445, 0.8097], ["O", 0.7707, 0.8975, 0.8023], ["Ge", 0.5598, 0.8162, 0.7034], ["O", 0.3067, 0.6451, 0.7813], ["Pr", 0.0797, 0.0607, 0.9378], ["O", 0.3104, 0.1238, 0.9597], ["O", 0.463, 0.3317, 0.8767], ["O", 0.6717, 0.8756, 0.8737], ["O", 0.5194, 0.9432, 0.7988], ["O", 0.5276, 0.3022, 0.7969], ["Ge", 0.9895, 0.6577, 0.631], ["O", 0.663, 0.8018, 0.9616], ["Ge", 0.1688, 0.1642, 0.6311], ["O", 0.9374, 0.5456, 0.8881], ["Ge", 0.3992, 0.9755, 0.7159], ["O", 0.5263, 0.0009, 0.623], ["O", 0.4908, 0.4742, 0.6247], ["Pr", 0.2622, 0.8146, 0.8022], ["O", 0.1576, 0.3147, 0.621], ["Pr", 0.4853, 0.1384, 0.86], ["O", 0.9985, 0.6675, 0.6671], ["O", 0.9891, 0.5066, 0.6199], ["Ge", 0.3658, 0.3486, 0.7257], ["Ge", 0.6887, 0.0242, 0.6353], ["O", 0.0807, 0.6714, 0.7625], ["O", 0.2768, 0.4099, 0.746], ["Pr", 0.6167, 0.8941, 0.9197], ["Pr", 0.7907, 0.1777, 0.7205], ["O", 0.7145, 0.5656, 0.6724], ["O", 0.7959, 0.0362, 0.7556], ["O", 0.5558, 0.9629, 0.7201], ["O", 0.3312, 0.3624, 0.8191], ["Pr", 0.7382, 0.1378, 0.8029], ["O", 0.5269, 0.6552, 0.9193], ["O", 0.6637, 0.3226, 0.6231], ["O", 0.5173, 0.3459, 0.7378], ["O", 0.7318, 0.1831, 0.9135], ["Pr", 0.5444, 0.779, 0.7732], ["Pr", 0.0792, 0.8526, 0.7322], ["O", 0.3934, 0.5567, 0.8642], ["O", 0.9696, 0.1292, 0.8664], ["O", 0.3372, 0.7067, 0.9617], ["O", 0.2056, 0.6508, 0.8439], ["Pr", 0.2366, 0.2941, 0.8667], ["Ge", 0.7041, 0.1832, 0.949], ["O", 0.8319, 0.1666, 0.6183], ["O", 0.9565, 0.4083, 0.7971], ["O", 0.8766, 0.8167, 0.8599]]}, "structure_after_r2scan": {"lattice_angstrom": [[9.567, 5.524, 0.0], [-9.567, 5.524, 0.0], [0.0, 0.0, 48.07]], "sites_fractional": [["Ga", 0.9997, 0.5005, 0.5812], ["Ga", 0.1669, 0.8338, 0.5811], ["Ga", 0.9996, 0.9999, 0.5835], ["Ga", 0.1689, 0.3375, 0.5821], ["Ga", 0.3331, 0.6708, 0.5852], ["Ga", 0.3387, 0.1697, 0.583], ["Ga", 0.4995, 0.4966, 0.5875], ["Ga", 0.6691, 0.8369, 0.5854], ["Ga", 0.5072, 0.0034, 0.5836], ["Ga", 0.6688, 0.3345, 0.5859], ["Ga", 0.8313, 0.6675, 0.5818], ["Ga", 0.8357, 0.1691, 0.5803], ["N", 0.1672, 0.6673, 0.5692], ["N", 0.3377, 0.001, 0.5711], ["N", 0.1681, 0.1674, 0.5703], ["N", 0.3369, 0.5041, 0.5714], ["N", 0.5034, 0.8352, 0.5709], ["N", 0.5028, 0.3357, 0.5707], ["N", 0.6635, 0.6677, 0.572], ["N", 0.8347, 0.9992, 0.5699], ["N", 0.668, 0.1695, 0.5695], ["N", 0.8324, 0.5009, 0.5697], ["N", 0.0004, 0.836, 0.5694], ["N", 0.0028, 0.3364, 0.5693], ["Ga", 0.1674, 0.6665, 0.5292], ["Ga", 0.3347, 0.0007, 0.5298], ["Ga", 0.1668, 0.1665, 0.5297], ["Ga", 0.3351, 0.5014, 0.5306], ["Ga", 0.5006, 0.8334, 0.5303], ["Ga", 0.5012, 0.3347, 0.5304], ["Ga", 0.6649, 0.6665, 0.5306], ["Ga", 0.8331, 0.9988, 0.5295], ["Ga", 0.666, 0.1676, 0.5295], ["Ga", 0.8322, 0.4993, 0.5295], ["Ga", 0.9998, 0.8339, 0.5292], ["Ga", 0.0008, 0.3341, 0.5288], ["N", 0.0, 0.5, 0.5163], ["N", 0.1667, 0.8333, 0.5163], ["N", 0.0, 0.0, 0.5163], ["N", 0.1667, 0.3333, 0.5163], ["N", 0.3333, 0.6667, 0.5163], ["N", 0.3333, 0.1667, 0.5163], ["N", 0.5, 0.5, 0.5163], ["N", 0.6667, 0.8333, 0.5163], ["N", 0.5, 0.0, 0.5163], ["N", 0.6667, 0.3333, 0.5163], ["N", 0.8333, 0.6667, 0.5163], ["N", 0.8333, 0.1667, 0.5163], ["Ga", 0.0, 0.5, 0.4756], ["Ga", 0.1667, 0.8333, 0.4756], ["Ga", 0.0, 0.0, 0.4756], ["Ga", 0.1667, 0.3333, 0.4756], ["Ga", 0.3333, 0.6667, 0.4756], ["Ga", 0.3333, 0.1667, 0.4756], ["Ga", 0.5, 0.5, 0.4756], ["Ga", 0.6667, 0.8333, 0.4756], ["Ga", 0.5, 0.0, 0.4756], ["Ga", 0.6667, 0.3333, 0.4756], ["Ga", 0.8333, 0.6667, 0.4756], ["Ga", 0.8333, 0.1667, 0.4756], ["N", 0.1667, 0.6667, 0.4623], ["N", 0.3333, 1.0, 0.4623], ["N", 0.1667, 0.1667, 0.4623], ["N", 0.3333, 0.5, 0.4623], ["N", 0.5, 0.8333, 0.4623], ["N", 0.5, 0.3333, 0.4623], ["N", 0.6667, 0.6667, 0.4623], ["N", 0.8333, 1.0, 0.4623], ["N", 0.6667, 0.1667, 0.4623], ["N", 0.8333, 0.5, 0.4623], ["N", 0.0, 0.8333, 0.4623], ["N", 1.0, 0.3333, 0.4623], ["Ga", 0.1667, 0.6667, 0.4216], ["Ga", 0.3333, 1.0, 0.4216], ["Ga", 0.1667, 0.1667, 0.4216], ["Ga", 0.3333, 0.5, 0.4216], ["Ga", 0.5, 0.8333, 0.4216], ["Ga", 0.5, 0.3333, 0.4216], ["Ga", 0.6667, 0.6667, 0.4216], ["Ga", 0.8333, 1.0, 0.4216], ["Ga", 0.6667, 0.1667, 0.4216], ["Ga", 0.8333, 0.5, 0.4216], ["Ga", 0.0, 0.8333, 0.4216], ["Ga", 1.0, 0.3333, 0.4216], ["N", 0.0, 0.5, 0.4083], ["N", 0.1667, 0.8333, 0.4083], ["N", 0.0, 0.0, 0.4083], ["N", 0.1667, 0.3333, 0.4083], ["N", 0.3333, 0.6667, 0.4083], ["N", 0.3333, 0.1667, 0.4083], ["N", 0.5, 0.5, 0.4083], ["N", 0.6667, 0.8333, 0.4083], ["N", 0.5, 0.0, 0.4083], ["N", 0.6667, 0.3333, 0.4083], ["N", 0.8333, 0.6667, 0.4083], ["N", 0.8333, 0.1667, 0.4083], ["Ga", 0.0, 0.5, 0.3676], ["Ga", 0.1667, 0.8333, 0.3676], ["Ga", 0.0, 0.0, 0.3676], ["Ga", 0.1667, 0.3333, 0.3676], ["Ga", 0.3333, 0.6667, 0.3676], ["Ga", 0.3333, 0.1667, 0.3676], ["Ga", 0.5, 0.5, 0.3676], ["Ga", 0.6667, 0.8333, 0.3676], ["Ga", 0.5, 0.0, 0.3676], ["Ga", 0.6667, 0.3333, 0.3676], ["Ga", 0.8333, 0.6667, 0.3676], ["Ga", 0.8333, 0.1667, 0.3676], ["N", 0.1667, 0.6667, 0.3542], ["N", 0.3333, 1.0, 0.3542], ["N", 0.1667, 0.1667, 0.3542], ["N", 0.3333, 0.5, 0.3542], ["N", 0.5, 0.8333, 0.3542], ["N", 0.5, 0.3333, 0.3542], ["N", 0.6667, 0.6667, 0.3542], ["N", 0.8333, 1.0, 0.3542], ["N", 0.6667, 0.1667, 0.3542], ["N", 0.8333, 0.5, 0.3542], ["N", 0.0, 0.8333, 0.3542], ["N", 1.0, 0.3333, 0.3542], ["H", 0.3333, 1.0, 0.333], ["H", 0.1667, 0.1667, 0.333], ["H", 0.3333, 0.5, 0.333], ["H", 0.5, 0.8333, 0.333], ["H", 0.6667, 0.6667, 0.333], ["H", 0.6667, 0.1667, 0.333], ["H", 0.8333, 0.5, 0.333], ["H", 0.0, 0.8333, 0.333], ["H", 1.0, 0.3333, 0.333], ["Ga", 0.0056, 0.5, 0.9961], ["Ga", 0.1598, 0.8261, 0.0003], ["Ga", 0.9992, 0.9963, 0.009], ["Ga", 0.1624, 0.3286, 0.9995], ["Ga", 0.3346, 0.6754, 0.9986], ["Ga", 0.3309, 0.1582, 0.9967], ["Ga", 0.494, 0.4948, 0.0011], ["Ga", 0.6646, 0.8263, 0.9999], ["Ga", 0.5073, 0.0014, 0.999], ["Ga", 0.6676, 0.3343, 0.9998], ["Ga", 0.8266, 0.664, 0.002], ["Ga", 0.8366, 0.168, 0.0012], ["N", 0.1649, 0.6639, 0.0136], ["N", 0.335, 0.9952, 0.0118], ["N", 0.1691, 0.1635, 0.0136], ["N", 0.3292, 0.5007, 0.0124], ["N", 0.5048, 0.8366, 0.0132], ["N", 0.4961, 0.3267, 0.0123], ["N", 0.6597, 0.6611, 0.0151], ["N", 0.831, 0.9966, 0.0136], ["N", 0.6681, 0.1681, 0.0136], ["N", 0.8363, 0.4993, 0.0122], ["N", 0.9948, 0.8283, 0.0154], ["N", 0.0004, 0.3341, 0.0135], ["Ga", 0.1661, 0.6652, 0.0535], ["Ga", 0.3341, 0.9996, 0.0529], ["Ga", 0.17, 0.1692, 0.0546], ["Ga", 0.3327, 0.5012, 0.0532], ["Ga", 0.4998, 0.8337, 0.0536], ["Ga", 0.4995, 0.3321, 0.0533], ["Ga", 0.6654, 0.666, 0.0547], ["Ga", 0.8306, 0.9995, 0.0549], ["Ga", 0.666, 0.1667, 0.0539], ["Ga", 0.8348, 0.4992, 0.0532], ["Ga", 0.9997, 0.8307, 0.0556], ["Ga", 0.0006, 0.3351, 0.0536], ["N", 0.0, 0.5, 0.0673], ["N", 0.1667, 0.8333, 0.0673], ["N", 0.0, 0.0, 0.0673], ["N", 0.1667, 0.3333, 0.0673], ["N", 0.3333, 0.6667, 0.0673], ["N", 0.3333, 0.1667, 0.0673], ["N", 0.5, 0.5, 0.0673], ["N", 0.6667, 0.8333, 0.0673], ["N", 0.5, 0.0, 0.0673], ["N", 0.6667, 0.3333, 0.0673], ["N", 0.8333, 0.6667, 0.0673], ["N", 0.8333, 0.1667, 0.0673], ["Ga", 0.0, 0.5, 0.1081], ["Ga", 0.1667, 0.8333, 0.1081], ["Ga", 0.0, 0.0, 0.1081], ["Ga", 0.1667, 0.3333, 0.1081], ["Ga", 0.3333, 0.6667, 0.1081], ["Ga", 0.3333, 0.1667, 0.1081], ["Ga", 0.5, 0.5, 0.1081], ["Ga", 0.6667, 0.8333, 0.1081], ["Ga", 0.5, 0.0, 0.1081], ["Ga", 0.6667, 0.3333, 0.1081], ["Ga", 0.8333, 0.6667, 0.1081], ["Ga", 0.8333, 0.1667, 0.1081], ["N", 0.1667, 0.6667, 0.1214], ["N", 0.3333, 1.0, 0.1214], ["N", 0.1667, 0.1667, 0.1214], ["N", 0.3333, 0.5, 0.1214], ["N", 0.5, 0.8333, 0.1214], ["N", 0.5, 0.3333, 0.1214], ["N", 0.6667, 0.6667, 0.1214], ["N", 0.8333, 1.0, 0.1214], ["N", 0.6667, 0.1667, 0.1214], ["N", 0.8333, 0.5, 0.1214], ["N", 0.0, 0.8333, 0.1214], ["N", 1.0, 0.3333, 0.1214], ["Ga", 0.1667, 0.6667, 0.1621], ["Ga", 0.3333, 1.0, 0.1621], ["Ga", 0.1667, 0.1667, 0.1621], ["Ga", 0.3333, 0.5, 0.1621], ["Ga", 0.5, 0.8333, 0.1621], ["Ga", 0.5, 0.3333, 0.1621], ["Ga", 0.6667, 0.6667, 0.1621], ["Ga", 0.8333, 1.0, 0.1621], ["Ga", 0.6667, 0.1667, 0.1621], ["Ga", 0.8333, 0.5, 0.1621], ["Ga", 0.0, 0.8333, 0.1621], ["Ga", 1.0, 0.3333, 0.1621], ["N", 0.0, 0.5, 0.1754], ["N", 0.1667, 0.8333, 0.1754], ["N", 0.0, 0.0, 0.1754], ["N", 0.1667, 0.3333, 0.1754], ["N", 0.3333, 0.6667, 0.1754], ["N", 0.3333, 0.1667, 0.1754], ["N", 0.5, 0.5, 0.1754], ["N", 0.6667, 0.8333, 0.1754], ["N", 0.5, 0.0, 0.1754], ["N", 0.6667, 0.3333, 0.1754], ["N", 0.8333, 0.6667, 0.1754], ["N", 0.8333, 0.1667, 0.1754], ["Ga", 0.0, 0.5, 0.2161], ["Ga", 0.1667, 0.8333, 0.2161], ["Ga", 0.0, 0.0, 0.2161], ["Ga", 0.1667, 0.3333, 0.2161], ["Ga", 0.3333, 0.6667, 0.2161], ["Ga", 0.3333, 0.1667, 0.2161], ["Ga", 0.5, 0.5, 0.2161], ["Ga", 0.6667, 0.8333, 0.2161], ["Ga", 0.5, 0.0, 0.2161], ["Ga", 0.6667, 0.3333, 0.2161], ["Ga", 0.8333, 0.6667, 0.2161], ["Ga", 0.8333, 0.1667, 0.2161], ["N", 0.1667, 0.6667, 0.2294], ["N", 0.3333, 1.0, 0.2294], ["N", 0.1667, 0.1667, 0.2294], ["N", 0.3333, 0.5, 0.2294], ["N", 0.5, 0.8333, 0.2294], ["N", 0.5, 0.3333, 0.2294], ["N", 0.6667, 0.6667, 0.2294], ["N", 0.8333, 1.0, 0.2294], ["N", 0.6667, 0.1667, 0.2294], ["N", 0.8333, 0.5, 0.2294], ["N", 0.0, 0.8333, 0.2294], ["N", 1.0, 0.3333, 0.2294], ["H", 0.3333, 1.0, 0.2507], ["H", 0.1667, 0.1667, 0.2507], ["H", 0.3333, 0.5, 0.2507], ["H", 0.5, 0.8333, 0.2507], ["H", 0.6667, 0.6667, 0.2507], ["H", 0.6667, 0.1667, 0.2507], ["H", 0.8333, 0.5, 0.2507], ["H", 0.0, 0.8333, 0.2507], ["H", 1.0, 0.3333, 0.2507], ["O", 0.6855, 0.2486, 0.7593], ["O", 0.4521, 0.7223, 0.728], ["Pr", 0.3608, 0.5452, 0.6544], ["O", 0.1614, 0.5089, 0.6776], ["Pr", 0.6306, 0.6305, 0.8761], ["O", 0.7493, 0.0934, 0.6687], ["O", 0.5679, 0.5943, 0.783], ["Ge", 0.2868, 0.637, 0.874], ["O", 0.2002, 0.2195, 0.6662], ["O", 0.7938, 0.5254, 0.7708], ["Pr", 0.4763, 0.3116, 0.9249], ["O", 0.0223, 0.9597, 0.6924], ["O", 0.3324, 0.0054, 0.7444], ["O", 0.9952, 0.213, 0.6992], ["Pr", 0.0833, 0.7958, 0.8651], ["O", 0.8209, 0.3829, 0.6851], ["O", 0.719, 0.8484, 0.6987], ["O", 0.9917, 0.4222, 0.7441], ["O", 0.2557, 0.2849, 0.9129], ["Ge", 0.8915, 0.0149, 0.7773], ["Ge", 0.9574, 0.5209, 0.7695], ["O", 0.8598, 0.9536, 0.9156], ["O", 0.7262, 0.2281, 0.8461], ["Pr", 0.3069, 0.9136, 0.9347], ["Pr", 0.8291, 0.7267, 0.8048], ["O", 0.4325, 0.0995, 0.682], ["Ge", 0.86, 0.9649, 0.8782], ["O", 0.1501, 0.301, 0.9625], ["O", 0.9666, 0.9164, 0.7669], ["Pr", 0.9633, 0.328, 0.6563], ["O", 0.4933, 0.4914, 0.9626], ["O", 0.6705, 0.3211, 0.9605], ["O", 0.3356, 0.7528, 0.9027], ["O", 0.1578, 0.4655, 0.888], ["Pr", 0.2028, 0.6002, 0.722], ["O", 0.1092, 0.8917, 0.9117], ["O", 0.8281, 0.1586, 0.9634], ["Ge", 0.8672, 0.5592, 0.6893], ["O", 0.2925, 0.9779, 0.8452], ["O", 0.6424, 0.5498, 0.8326], ["Pr", 0.8283, 0.8193, 0.6623], ["O", 0.8531, 0.682, 0.6203], ["O", 0.3205, 0.1652, 0.6218], ["O", 0.796, 0.6631, 0.9648], ["Pr", 0.2515, 0.5058, 0.9364], ["O", 0.9494, 0.6382, 0.7193], ["Ge", 0.6392, 0.6385, 0.946], ["O", 0.5451, 0.0272, 0.9591], ["O", 0.3243, 0.6848, 0.6224], ["Pr", 0.5443, 0.3383, 0.6585], ["O", 0.4259, 0.4379, 0.6908], ["Pr", 0.8984, 0.3402, 0.8786], ["Pr", 0.3284, 0.8661, 0.6529], ["Ge", 0.6273, 0.3666, 0.7644], ["O", 0.0256, 0.5078, 0.958], ["O", 0.0324, 0.763, 0.8186], ["O", 0.4518, 0.1067, 0.9073], ["Pr", 0.9456, 0.641, 0.9332], ["O", 0.2334, 0.1855, 0.7218], ["O", 0.2683, 0.8316, 0.7012], ["Ge", 0.1022, 0.1411, 0.6967], ["O", 0.693, 0.5582, 0.9188], ["O", 0.115, 0.82, 0.9643], ["O", 0.9814, 0.1779, 0.7931], ["Pr", 0.1723, 0.4119, 0.7859], ["O", 0.1461, 0.8128, 0.6197], ["O", 0.6968, 0.8745, 0.6248], ["O", 0.4727, 0.7848, 0.6705], ["O", 0.0159, 0.0155, 0.6231], ["Ge", 0.507, 0.4642, 0.8083], ["O", 0.7647, 0.9033, 0.802], ["Ge", 0.5599, 0.8368, 0.7026], ["O", 0.3074, 0.6524, 0.7844], ["Pr", 0.0935, 0.0896, 0.934], ["O", 0.3112, 0.132, 0.9588], ["O", 0.4701, 0.3458, 0.8754], ["O", 0.6754, 0.8886, 0.8754], ["O", 0.5181, 0.9596, 0.7995], ["O", 0.5325, 0.3247, 0.7958], ["Ge", 0.9927, 0.6601, 0.6306], ["O", 0.6636, 0.8021, 0.9621], ["Ge", 0.1703, 0.1702, 0.6317], ["O", 0.9475, 0.5634, 0.8885], ["Ge", 0.4039, 0.002, 0.7129], ["O", 0.5301, 0.0047, 0.6229], ["O", 0.4904, 0.481, 0.6253], ["Pr", 0.2645, 0.8222, 0.8051], ["O", 0.1591, 0.3203, 0.621], ["Pr", 0.4927, 0.1521, 0.8607], ["O", 0.0097, 0.6814, 0.6662], ["O", 0.9915, 0.5076, 0.6203], ["Ge", 0.3725, 0.3689, 0.724], ["Ge", 0.6921, 0.029, 0.6359], ["O", 0.094, 0.6962, 0.7642], ["O", 0.2826, 0.4351, 0.7424], ["Pr", 0.6117, 0.8941, 0.9216], ["Pr", 0.7968, 0.1962, 0.7214], ["O", 0.731, 0.5762, 0.6752], ["O", 0.7769, 0.0333, 0.7543], ["O", 0.5634, 0.9946, 0.7152], ["O", 0.3297, 0.3837, 0.8171], ["Pr", 0.7365, 0.1549, 0.8019], ["O", 0.5253, 0.6544, 0.9197], ["O", 0.6649, 0.3285, 0.623], ["O", 0.5256, 0.3688, 0.7365], ["O", 0.7395, 0.1967, 0.913], ["Pr", 0.5403, 0.7898, 0.7743], ["Pr", 0.0911, 0.8711, 0.7339], ["O", 0.403, 0.5798, 0.8642], ["O", 0.9863, 0.1424, 0.8715], ["O", 0.3422, 0.7126, 0.9615], ["O", 0.2163, 0.6836, 0.8471], ["Pr", 0.2519, 0.3247, 0.8659], ["Ge", 0.7033, 0.1901, 0.9482], ["O", 0.8354, 0.1683, 0.6181], ["O", 0.9696, 0.4349, 0.799], ["O", 0.8756, 0.8273, 0.8621]]}, "definitions": "The barrier for holes is the channel's valence edge less the insulator's, and that for electrons is the insulator's conduction edge less the channel's. By our own rule, the glass's valence edge passes over one filled level for every 20 anions, which in oxides usually puts it 0.2 to 0.7 eV under the highest, and with nitrogen can put it further. Its conduction edge passes over up to as many empty levels that are spread over fewer than ten atoms.", "run_times": ["r²SCAN and HSE06 on the channel's crystal in our DFT code (4 atoms): 11 s on 16 vCPUs (Intel Xeon).", "melt, quench and vibrations of the glass with PET-MAD, 6 runs (100 atoms): 1,585 to 2,849 s each on 4 vCPUs (AMD EPYC).", "r²SCAN relaxation of the glass in our DFT code, 6 runs (100 atoms): 306 to 564 s each on 16 vCPUs (Intel Xeon).", "levels of the glass in our DFT code, once with HSE06 and twice with dielectric-dependent PBE0, 6 runs (100 atoms): 336 to 656 s each on 16 vCPUs (Intel Xeon).", "melt and quench of the insulator on the channel with PET-MAD, 10 runs (285 atoms): 837 to 1,664 s each on 16 vCPUs (AMD EPYC, Intel Xeon).", "r²SCAN relaxation of the stack in our DFT code, 10 runs (375 atoms): 678 to 1,646 s each on 16 vCPUs (Intel Xeon)."]}